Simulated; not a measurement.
{"formula": "Mn2ScZrS6", "space_group": "R3", "property": "Bader charges", "method": {"name": "r²SCAN, with Bader's analysis of the density", "program": "our DFT code", "known_error": "In our tests on over 100 crystals, our DFT code's and VASP's mean charges of an element differed by 0.01 e in the median, and by about 0.3 e at most, in perchlorates, where our DFT code's match a calculation with all the electrons."}, "notes": ["A Bader charge is not an oxidation state: in a salt it's usually smaller, and in an alloy it also counts how the atoms share the space.", "Our own script averages the atoms' charges, and gives any maximum of the density on a bond between two like atoms of a non-metal or metalloid to those atoms.", "Electrons between the atoms, as in an electride, count as an atom's unless the density has a maximum there.", "The remaining notes are on the crystal's structure and ground state.", "Without a U, r²SCAN can turn an insulating sulfide or selenide with moments into a metal, as r²SCAN did GaV₄S₈ in our tests, though most such metals had no gap in HSE06 either.", "r²SCAN can give a metal moments that are too large, or that the real one lacks, and can choose the wrong order."], "caution": "The crystal's structure or ground state is in some doubt; see the notes after the results.", "values": {"mean_charges_e": {"Mn": 1.33, "Sc": 1.89, "Zr": 2.23, "S": -1.13}, "mean_basin_volumes_Å3": {"Mn": 10.8, "Sc": 10.2, "Zr": 12.6, "S": 26.2}}, "structure": {"cell": {"a": 6.334, "c": 17.401}, "sites": [["Mn", "3a", 0, 0, 0], ["Mn", "3a", 0, 0, 0.4997], ["Sc", "3a", 0, 0, 0.1899], ["Zr", "3a", 0, 0, 0.689], ["S", "9b", 0.0149, 0.3626, 0.2592], ["S", "9b", 0.0088, 0.6919, 0.093]], "relaxed_in": "r²SCAN", "starting_structure": "a calculated one from the Alexandria database"}, "ground_state": {"method": "r²SCAN", "program": "our DFT code", "energy_above_hull_meV_per_atom": 90, "magnetic_order": "ferromagnetic"}, "notes_on_the_results": {"notes": ["The remaining notes are on the crystal's structure and ground state.", "The Mn ions lie on a symmetry axis and, by a rough count from the net moment, may have their d level partly filled, and no run started from a Jahn–Teller distortion that alternates from ion to ion. So r²SCAN could have missed a gap that needs such a distortion, or an order of the orbitals or charges."]}, "run_times": {"this_property": ["Our DFT code, r²SCAN single point with Bader charges (10 atoms, 8×8×8 k-mesh, spin-polarised): 28 s on 16 vCPUs (AMD EPYC)."]}}